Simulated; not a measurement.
{"formula": "CaLa2PtO6", "space_group": "P2_1/c", "property": "spin–orbit splittings at the band edges", "method": {"name": "r²SCAN with spin–orbit coupling", "program": "dft", "known_error": "In our tests on 11 semiconductors with no atom heavier than tellurium, r²SCAN's split-off energies were typically 5% under the measured ones (in Carrier and Wei, arXiv:cond-mat/0403409), while its gaps are usually too narrow, and its spin splittings have had only one test against measurement (Sakano et al., arXiv:1205.3005)."}, "notes": ["The bands, and so the gap, were made self-consistent with spin–orbit coupling, with no atom moved.", "The crystal has an inversion, which with time reversal keeps every level twofold, so no band's spins are split.", "Coordinates of k are in the reciprocal axes of the conventional cell.", "The remaining notes are on the crystal's structure and ground state.", "In our tests on compounds of Rh, Ir, Pd, Pt or Au with oxygen or a halogen, the gap in r²SCAN was typically 30 to 50% narrower than HSE06's, which may itself be too wide."], "structure": {"cell": {"a": 5.689, "b": 5.939, "c": 9.909, "beta": 124.52}, "sites": [["Ca", "2a", 0, 0, 0], ["La", "4e", 0.266, 0.0572, 0.7491], ["Pt", "2d", 0.5, 0, 0.5], ["O", "4e", 0.1575, 0.0417, 0.2663], ["O", "4e", 0.2646, 0.6872, 0.0532], ["O", "4e", 0.3801, 0.2154, 0.0605]], "relaxed_in": "r²SCAN", "starting_structure": "a calculated one from the Alexandria database"}, "values": {"r²SCAN_gap_without_the_coupling_eV": 2.75, "r²SCAN_gap_with_the_coupling_eV": 2.65, "valence_top_at": "zone-boundary point k = (0.5, 0.5, −0.5)", "conduction_bottom_at": "zone-boundary point k = (0.5, 0.5, −0.5)", "valence_spin_splitting_meV": 0, "valence_spin_splitting_coefficient_α_eV_Å": 0, "conduction_spin_splitting_meV": 0, "conduction_spin_splitting_coefficient_α_eV_Å": 0}, "ground_state": {"method": "r²SCAN", "program": "dft", "energy_above_hull_meV_per_atom": 0, "magnetic_order": "none"}, "notes_on_the_results": {"notes": ["Without the coupling, the valence edge at the zone-boundary point k = (0.5, 0, 0) has three levels within 257 meV. With it, the second pair of levels there lies 168 meV lower than the first, and the third 478 meV lower. The closest fit to one threefold level has a split-off energy of 350 meV. That doesn't count as a value, since without the coupling another level lies only 49 meV beyond them, and may be among those pairs.", "Without the coupling, the conduction edge isn't a threefold level that lies clear of the other bands, so it gets no split-off energy."]}, "run_times": {"this_property": ["r²SCAN+SOC single point with band energies (20 atoms, 36 k-points, with a search for the band edges over many further k-points): 23 s on 16 vCPUs (AMD EPYC)."]}}